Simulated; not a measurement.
{"formula": "ZnPtAsO6", "space_group": "P-31c", "property": "magnetic ground state among collinear orders", "method": {"name": "r²SCAN", "program": "dft", "known_error": "On oxides and halides that come out as metals without a U in our tests, it told rightly whether a magnet has a net moment or is an antiferromagnet in 25 of 44, and gave moments to 32 of 38 that have no magnetic order. Its competing phases and elements may have used one too. Put on one zero, their energies agreed within 0.13 meV per atom in nine of ten, but about one magnetic run in fifty ended in another state."}, "notes": ["The moments are spins alone, and a site's is that within a sphere whose radius is about 0.4 of its atom's shortest bond.", "The values with spin–orbit coupling rest on a further run, with no atom moved and the spins started along c. All the others leave it out.", "Without a U, r²SCAN can turn an insulating oxide or halide with moments into a metal.", "r²SCAN can give a metal moments that are too large, or that the real one lacks, and can choose the wrong order."], "caution": "Some of these results are doubtful; see the notes after them.", "structure": {"cell": {"a": 4.986, "c": 8.746}, "sites": [["Zn", "2b", 0, 0, 0], ["Pt", "2c", "1/3", "2/3", 0.25], ["As", "2d", "2/3", "1/3", 0.25], ["O", "12i", 0.0201, 0.3638, 0.634]], "relaxed_in": "r²SCAN", "starting_structure": "a calculated one from the Alexandria database"}, "values": {"magnetic_order": "ferromagnetic", "kind_of_order_is_decided_in_this_method": true, "net_moment_μB_per_formula_unit": 1.0, "magnetisation_T": 0.12, "site_moments_μB": {"Pt": 0.22, "O": 0.11}, "spin_polarisation_at_fermi_level_percent": -90, "whole_band_gap_of_the_insulating_spin_eV": 2.9, "with_spin_orbit": {"sizes_of_spin_moments_μB": {"Pt": 0.19}, "net_spin_moment_μB_per_formula_unit": 0.85}, "without_it_on_the_same_k_points": {"sizes_of_spin_moments_μB": {"Pt": 0.22}, "net_spin_moment_μB_per_formula_unit": 1.0}, "list_of_orders": [{"order": "parallel spins", "energy_meV_per_magnetic_atom": 0}, {"order": "spins opposed in half of the Pt–Pt pairs at 5.24 Å", "energy_meV_per_magnetic_atom": 12.4}, {"order": "spins opposed in all of the Pt–Pt pairs at 5.24 Å", "energy_meV_per_magnetic_atom": 21}, {"order": "no moments", "energy_meV_per_magnetic_atom": 29}]}, "ground_state": {"method": "r²SCAN", "program": "dft", "energy_above_hull_meV_per_atom": 66}, "notes_on_the_results": {"notes": ["By their coarse meshes of k-points, the list's energies can be several meV off.", "The polarisation is averaged over about 0.1 eV, and is negative since it favours the minority spin.", "This is the lowest state found from nine collinear starts. The list's distances and energies, per Pt, are from rougher runs with fewer k-points, on the structure relaxed from parallel spins. With the two compared states relaxed and with the full k-points, the best other state lies 13.2 meV per Pt higher.", "The Pt ions lie on a symmetry axis and, by a rough count from the net moment, may have their d level partly filled. Uniform strains that split it led to no clearly lower state, but no run started from a Jahn–Teller distortion that alternates from ion to ion. So r²SCAN could have missed a gap that needs such a distortion, or an order of the orbitals or charges.", "It is a half-metal, with its gap in the majority spin. The polarisation's average reaches an edge of that gap, so the polarisation isn't a half-metal's 100% in the other spin, and the crystal may only be near one.", "Spin–orbit coupling takes the ground state's density of states at the Fermi level from 0.36 to 0.49 per eV per atom."]}}